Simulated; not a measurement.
{"formula": "Ag6GeO4(SO4)", "space_group": "I4_1/amd", "property": "vacancy", "of": {"defect": "Ag vacancy", "site": ["Ag", "8e", 0, 0.25, 0.1077], "charge": 0}, "method": {"name": "r²SCAN supercell, relaxed in a fixed cell", "program": "dft", "known_error": "In 25 pure metals the vacancy's energy was 0.3 eV from the measured one on average and up to 1.1 eV off; no alloy or metallic compound was checked, and of magnetic compounds only two oxides, whose O vacancies were 0.3 and 0.9 eV too high."}, "notes": ["It is in a supercell of 64 atoms that repeats every 9.9 Å.", "In the compound the chemical potential of Ag is at most its element's, and wherever it is lower, the vacancy costs less by as much.", "An element's sites are numbered in the order in which the structure lists them.", "The remaining notes are on the crystal's structure and ground state.", "r²SCAN puts Cu's and Ag's filled d levels too high, so such a compound's gap is typically 0.8 to 1.5 eV too narrow, and can close."], "values": {"formation_energy_with_its_atom_put_in_its_element_eV": 0.8, "the_same_with_no_atom_moved_eV": 0.98, "element_as": "fcc Ag (space group Fm-3m)", "change_of_net_moment_muB": 0.0}, "structure": {"origin_choice": 2, "cell": {"a": 6.981, "c": 18.301}, "sites": [["Ag", "8e", 0, 0.25, 0.1077], ["Ag", "16f", 0.2098, 0, 0], ["Ge", "4a", 0, 0.75, 0.125], ["S", "4b", 0, 0.25, 0.375], ["O", "16h", 0, 0.0412, 0.8209], ["O", "16h", 0, 0.0758, 0.4217]], "relaxed_in": "r²SCAN", "starting_structure": "a measured one from the Crystallography Open Database"}, "ground_state": {"method": "r²SCAN", "program": "dft", "energy_above_hull_meV_per_atom": 0, "magnetic_order": "none"}, "notes_on_the_results": {"notes": ["Of the sites that DFT relaxed, the cheapest is Ag1.", "Relaxing moves the nearest atoms: 4 O by 0.08 to 0.21 Å outwards.", "A learned potential (PET-OMat) gave DFT its first guesses, and found no other low minimum by pushing the atoms around this vacancy. Also relaxed: Ag2, 0.38 eV higher (its largest move is Ag's 0.12 Å). That comparison is only on the relaxation's coarser k-points."]}, "run_times": {"this_property": ["The learned potential PET-OMat, relaxations of a supercell with a vacancy (63 atoms, 2 defect positions): 2.3 min on 16 vCPUs (AMD EPYC).", "r²SCAN relaxation in a fixed cell, 3 runs (16 k-points): from 44 s (63 atoms, 4 steps) to 73 s (63 atoms, 5 steps) on 16 vCPUs (AMD EPYC), summing to 2.8 min.", "r²SCAN single point, 8 runs: from 26 s (32 atoms, 360 k-points) to 3.6 min (63 atoms, 180 k-points) on 16 vCPUs (AMD EPYC), summing to 10 min.", "r²SCAN single point (32 atoms, 32 k-points): 13 s on 4 vCPUs (AMD EPYC).", "Together these used 4.2 vCPU-hours.", "Its runs, timed or not, include those on the perfect crystal, but not any shared ones behind its element's energy."]}}